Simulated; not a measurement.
{"fragment": "SiHCl2", "formula": "SiHCl2", "covered_by": "PF3*, 3 in the cell, or 2.9 a nm²", "face": "δ-Ni₂Si(100)", "about": "Part of a network of reactions for the thermal atomic layer deposition of Ni2Si on itself. The slab was cut from the crystal at rev-vdW-DF2's lattice (a = 5.016, b = 3.715, c = 7.040 Å), and is 6.9 Å thick, with its lowest 44% of atoms held and Ni outermost. In rev-vdW-DF2 it had the lowest surface energy, by only 1 to 3%, of 57 endings of 9 low-index faces that aren't polar, each in its smallest cell, at chemical potentials midway between those of the film's equilibria with its two neighbouring solids. In rev-vdW-DF2's tests of this slab with Cl, CO and an adatom, a finer k-mesh than the energies' moved an energy of adsorption by up to 0.007 eV (0.5%), a wider cell (where the site was the same) by 0.009 eV (0.7%), and more held layers by 0.07 eV (5.0%), where the percentages are of those energies' mean size. The film is taken to be this form of the crystal, though it may grow in another, or be amorphous.", "method": "Plane-wave PAW DFT in our DFT code. rev-vdW-DF2 made the structures and vibrations, from starts that learned potentials proposed, and r²SCAN+rVV10, optB88-vdW and RPBE are single points on those structures. optB88-vdW is close kin to rev-vdW-DF2, so their agreement shows little. RPBE has no dispersion, so it binds large fragments too weakly, to the slab and to each other. A star marks what is adsorbed. Energies are electronic, with no zero-point energy unless they say so. PET-MAD ran with D3 dispersion. The slab is Ni48Si24, with its lowest 32 atoms held, in a cell of 1.05 nm² by 22.5 Å, with a dipole correction. Its k-mesh is 2×2 shifted for structures and 3×3 for energies, which are extrapolated from a Gaussian smearing of 0.2 eV. Each energy had a search for lower electronic states. rev-vdW-DF2's also tested for a magnet, and the other methods have spin only where it found one. In a bond or a structure the slab's atoms are marked (s) and the layer's (l), and z is from the slab's highest atom under the layer alone. Atoms count as bonded within 1.22 times the sum of their covalent radii plus 0.1 Å, and hollows of different stacking aren't told apart. Wavenumbers are with the slab held still, so by the reduced mass the stretch of a bond to one of its atoms is too low, by up to about half where that atom is much the lighter. The layer is held still too, so the stretch of a heavy atom's bond to one of its light atoms can be several times too low. The layer's copies are spectators, and whatever the equation names is added to them. Every structure has that same count, which stay whole on the slab but are arranged anew, and its energy is taken against the layer alone, as its own search arranged it, which needn't be the lowest way. What is added can squeeze the spectators into the rest of a small cell, which can cost more than on a wide face at this coverage. Only a metal atom that is added, bare or in a complex, may bond to spectators, and not if one of its ligands is their like. Any other bond to one counts as another species, and so as another step. Whether such a layer would form, or last at a process's temperature, isn't tested here.", "the_layer_alone_in_rev-vdW-DF2": {"copies_by_their_bonds": {"P to 1 Ni": 3}}, "known_errors": ["Against 9 binding energies of H, O and small molecules on Ru, Rh and Ir, derived from measurements, the mean absolute error was 0.33 eV (29% of the mean size) in rev-vdW-DF2, 0.49 (43%) in r²SCAN+rVV10, 0.33 (29%) in optB88-vdW and 0.29 (25%) in RPBE. In rev-vdW-DF2, all of them were too strong. RPBE's error is mostly that of NH₃ and two alkanes, which it binds too weakly or not at all. In rev-vdW-DF2, 7 differences between them of over 0.2 eV (0.61 on average) were 25% off, and 100% had the right sign. So rev-vdW-DF2 missed our pass mark (0.2 eV and 25%, with differences under 50% off and 85% right in sign). Trends between faces are barely tested. No measured case had a halogen, a precursor or a large ligand, or was on Mo or a compound.", "That check is of clean faces. Among spectators only two values were checked, water's binding among O on Ru and CO's barrier to burning among O on Rh (with 0.44 of a layer, against the measured 0.5), and the mean absolute error was 0.18 eV (20% of the mean size) in rev-vdW-DF2, 0.33 (37%) in r²SCAN+rVV10, 0.18 (21%) in optB88-vdW and 0.27 (30%) in RPBE. These are too few for a pass.", "A lower arrangement may exist. A fragment that is no step's reactant has seldom had such a start.", "Of 161 random states and tops on covered faces, a search twice as long from another seed found one lower by over 0.1 eV for 29 (18%), by 1.12 eV at most, and only a higher one for 25. It found one for 1 of the 2 that had none.", "In 14 random cases with no spin in the narrower cells, VASP's r²SCAN+rVV10 gave the saddles' heights over their two ends within 0.008 eV of this program's on average (1.0% of their mean size), and 0.04 eV at worst."], "search": "The learned potential PET-MAD relaxed 64 starts, and then 32 changes to the lowest. Some were set aside, as a spectator broke up (1 start); it broke up (1 start). Another learned potential relaxed the lowest again. DFT relaxed 5 of the proposed structures.", "reaction": "2 HCl(g) + SiH4(g) → SiHCl2* + 2.5 H2(g)", "its_energy_eV": {"covered": {"rev-vdW-DF2": -3.17, "r²SCAN+rVV10": -3.48, "optB88-vdW": -3.14, "RPBE": -1.86, "range": "1.62 eV, 56% of their mean size (0.34 eV without RPBE)", "signs": "agree"}, "clean": {"rev-vdW-DF2": -3.38, "r²SCAN+rVV10": -3.76, "optB88-vdW": -3.24, "RPBE": -2.33}}, "rise_from_the_clean_face_eV": {"rev-vdW-DF2": 0.21, "r²SCAN+rVV10": 0.28, "optB88-vdW": 0.1, "RPBE": 0.47, "range": "0.37 eV, 140% of their mean size (0.18 eV without RPBE)", "signs": "agree"}, "in_rev-vdW-DF2": {"bonded": "Si to 3 Ni; H to 1 Ni; Cl to 1 Ni", "bonded_on_the_clean_face": "Si to 3 Ni; H to 1 Ni; Cl to 1 Ni", "bonds_to_the_slab_Å": {"Si2–Ni(s)": [2.23, 2.31, 2.47], "H3–Ni(s)": [1.61], "Cl4–Ni(s)": [2.32]}, "own_bonds_Å": {"Cl1–Si2": 2.07, "Si2–H3": 1.66, "Si2–Cl4": 2.19}, "bader_charge_e": 0.01, "bader_charges_e": {"Cl1": -0.72, "Si2": 1.81, "H3": -0.46, "Cl4": -0.62}, "work_function_eV": {"the_layer_alone": 5.45, "with_it": 5.46}, "wavenumbers_cm-1": "58 83 105 145 167 213 254 395 520 569 1162 1585", "to_the_nearest_spectators_Å": ["H3–F(l) 2.46", "H3–F(l) 2.88", "Cl4–F(l) 3.20"], "structure_Å": "Cl1 0.00 0.00 2.19; Si2 1.17 1.28 1.07; H3 2.69 0.84 1.56; Cl4 1.05 3.13 2.24; Ni(s) 1.03 1.23 -1.39; Ni(s) 3.03 0.66 0.00; Ni(s) 0.45 3.19 0.00; F(l) 4.53 1.86 2.83; F(l) 4.00 -1.52 2.57; F(l) -0.37 5.99 2.52"}, "run_times": ["a search for a fragment's layers with the learned potential PET-MAD (120 atoms): 4,139 s on 16 vCPUs (AMD EPYC).", "anneals by molecular dynamics, and relaxations with a learned potential, and not DFT (84 atoms): 119 s on one shared H100.", "relaxations with a learned potential, and not DFT, 2 runs (84 to 88 atoms): 1 s each on one shared H100.", "rev-vdW-DF2 relaxation of a slab in our DFT code, 10 runs (84 to 88 atoms): 72 to 351 s each on 16 vCPUs (AMD EPYC, Intel Xeon).", "rev-vdW-DF2 single point on a slab in our DFT code, with a search for lower electronic states, 4 runs (84 to 88 atoms): 38 to 632 s each on 16 vCPUs (AMD EPYC, Intel Xeon).", "a search for a fragment's poses with the learned potential PET-MAD (76 atoms): 260 s on 16 vCPUs (AMD EPYC).", "a search for a fragment's poses among spectators with the learned potential PET-MAD (88 atoms): 454 s on 16 vCPUs (AMD EPYC).", "r²SCAN+rVV10 single point on a slab in our DFT code, with a search for lower electronic states, 2 runs (84 to 88 atoms): 137 to 178 s each on 16 vCPUs (AMD EPYC).", "optB88-vdW single point on a slab in our DFT code, with a search for lower electronic states, 2 runs (84 to 88 atoms): 61 to 66 s each on 16 vCPUs (AMD EPYC).", "RPBE single point on a slab in our DFT code, with a search for lower electronic states, 2 runs (84 to 88 atoms): 38 to 46 s each on 16 vCPUs (AMD EPYC).", "rev-vdW-DF2 force constants of an adsorbate by finite differences in our DFT code (88 atoms): 520 s on 16 vCPUs (Intel Xeon)."]}